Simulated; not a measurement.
{"material": "amorphous In₅₂Zn₄₈ oxide", "family": "amorphous oxide semiconductors", "design": {"base": "In", "second": "Zn", "second_percent": 48, "third": null, "third_percent": 0, "fourth": null, "fourth_percent": 0}, "nominal_atomic_percent": {"In": 23.01, "O": 55.75, "Zn": 21.24}, "method": "One cell of this glass, which learned potentials quenched from the melt and DFT then relaxed. One cell's values scatter about the glass's. Springs kept the hot anions from pairing. So fast a quench leaves more disorder than a real glass has, and the composition may really crystallise or unmix. VASP then calculated the cells in r²SCAN+rVV10 at one k-point, without spin. A cell counts as relaxed if no force is over 0.15 eV/Å. A learned potential proposes how the ions follow a strain or a field, and directions in which it slides are pinned. That can leave one cell's modulus a fifth too high. The moduli are Voigt's averages, an upper bound. Neighbours are counted within 1.32 times the cation's usual distance to its three nearest anions, and their means are over the cations. The mean bond length averages each kind of bond's median. The formation energy is from the elements' crystals and molecules, whose runs had their own cutoff and k-meshes, with no correction. The electrons' responses are plain r²SCAN's. ε∞ is from our DFT code, by perturbation theory on a 3×3×3 mesh, with the cells as VASP had relaxed them. The ions' part of κ is VASP's, with Born charges from a finite field at one k-point. The spectrum is VASP's, of independent electrons on a 3×3×3 mesh, with the empty bands raised by HSE06's shift. Tauc's line is fitted where α is 30,000 to 200,000 per cm, and no gap is given where it ends well below the cells' lowest transitions. The index is at 633 nm, from our DFT code's ε∞, with that spectrum's dispersion.", "check_against_measurements": {"summary": "Against measurements on dense films and bulk glasses of oxides and oxynitrides, this method's mean error, and its root-mean-square error in a change, were: density 1% low and 5% (45 cases); Young's modulus 18% low and 21% (29 cases); index 1% high and 3% (34 cases); dielectric constant κ 3% low and 37% (76 cases); Tauc gap 13% low and 23% (31 cases, and 1 with no value). Over amorphous materials of all sorts, they were 1% high and 2% for 50 bond lengths, and 1% high and 13% for 53 coordination numbers. No formation energy or thermal conductivity was compared. Those cases had ε∞ from VASP's finite field at one k-point, so the index and κ with our DFT code's ε∞ haven't been compared with measurements.", "properties": {"density": {"bar": "met", "least_change_taken_as_resolved": "12%"}, "Young's modulus": {"bar": "missed, with an error in a change of 21% (23% among films), against a bar of 11% and 64% for predicting no change", "least_change_taken_as_resolved": "26%"}, "refractive index": {"bar": "missed, with an error in a change of 4.1% among films, against a bar of 3.5% and 19% for predicting no change", "least_change_taken_as_resolved": "7%"}, "dielectric constant κ": {"bar": "missed, with an error in a change of 37% (45% among films), against a bar of 15% and 90% for predicting no change", "least_change_taken_as_resolved": "57%"}, "mean bond length": {"bar": "missed, with an error in a change of 2.7% among films, against a bar of 2% and 22% for predicting no change", "least_change_taken_as_resolved": "4%"}, "mean coordination number": {"bar": "missed, with an error in a change of 13% (15% among films), against a bar of 10% and 69% for predicting no change", "least_change_taken_as_resolved": "17%"}}}, "atoms_in_the_cell": {"In": 24, "O": 57, "Zn": 21}, "density_g_per_cm3": 6.477, "youngs_modulus_gpa": 100.937, "mean_coordination": 5.0, "mean_bond_length_angstrom": 2.092, "formation_energy_ev_per_atom": -1.687, "static_dielectric_constant": 15.309, "refractive_index": 2.214, "bulk_modulus_gpa": 115.169, "shear_modulus_gpa": 37.276, "electronic_dielectric_constant": 4.529, "hse06_gap_between_levels_at_gamma_ev": 2.118, "failures": [], "structure_from_the_learned_potential": {"cubic_cell_side_angstrom": 10.924, "positions_angstrom": {"In": [[9.234, 3.241, 4.814], [3.867, 4.844, 3.049], [7.995, 0.125, 4.841], [1.476, 9.558, 0.836], [2.576, 9.903, 8.736], [0.124, 0.638, 3.183], [4.679, 2.13, 9.238], [7.238, 7.89, 10.483], [1.164, 5.763, 5.543], [9.936, 6.282, 10.773], [7.882, 3.237, 10.079], [10.16, 0.041, 7.057], [7.125, 2.627, 7.136], [4.924, 10.705, 6.557], [3.974, 0.372, 2.987], [4.228, 7.605, 1.72], [9.507, 5.624, 7.686], [7.098, 8.388, 7.12], [7.524, 5.613, 2.116], [10.102, 0.722, 10.792], [2.047, 6.633, 10.825], [9.155, 7.513, 4.933], [5.923, 2.769, 4.141], [4.032, 7.806, 5.355]], "O": [[8.621, 7.405, 1.087], [5.938, 4.183, 2.508], [10.351, 2.512, 9.774], [9.071, 4.418, 3.111], [0.518, 8.067, 10.489], [0.949, 1.356, 7.183], [7.988, 6.62, 6.462], [7.24, 3.886, 5.354], [8.337, 1.652, 0.715], [2.114, 7.819, 1.794], [0.987, 2.182, 4.473], [3.4, 5.976, 9.341], [7.375, 6.901, 3.827], [5.682, 3.612, 10.536], [2.053, 7.571, 5.013], [2.321, 3.091, 9.937], [0.285, 2.385, 1.605], [9.093, 1.494, 3.558], [8.975, 7.331, 9.144], [3.533, 10.916, 4.975], [5.833, 1.304, 2.588], [6.844, 9.963, 0.022], [0.734, 9.477, 7.725], [3.351, 9.032, 10.552], [10.432, 7.76, 3.367], [1.359, 0.264, 10.265], [4.909, 6.173, 6.416], [4.34, 1.073, 0.137], [1.706, 5.075, 3.616], [4.139, 3.615, 4.692], [3.706, 8.772, 7.307], [10.669, 7.069, 6.393], [8.767, 9.42, 5.989], [5.129, 3.184, 7.543], [0.296, 10.466, 5.078], [8.183, 4.125, 8.225], [0.206, 5.368, 9.144], [3.705, 0.605, 8.095], [4.606, 6.793, 3.595], [8.612, 4.665, 0.456], [4.95, 9.501, 2.232], [9.411, 10.498, 9.091], [6.15, 7.576, 8.799], [6.604, 10.269, 7.693], [6.887, 1.7, 9.044], [2.067, 0.159, 2.192], [10.447, 4.369, 6.061], [10.424, 10.308, 1.501], [6.282, 1.165, 5.501], [7.83, 9.869, 3.048], [5.972, 6.704, 0.759], [5.805, 8.966, 5.37], [3.528, 5.63, 1.108], [0.603, 5.439, 0.948], [3.289, 2.706, 2.158], [8.892, 1.561, 6.311], [2.206, 4.451, 6.827]], "Zn": [[1.517, 3.254, 2.935], [1.887, 0.669, 5.552], [7.287, 0.263, 1.656], [0.851, 6.574, 2.682], [0.858, 8.754, 5.868], [0.944, 3.038, 6.276], [4.146, 4.346, 6.461], [5.157, 2.703, 1.257], [4.889, 10.141, 0.175], [9.325, 8.827, 2.183], [10.375, 8.684, 8.969], [2.019, 4.663, 8.731], [9.266, 2.994, 1.86], [4.417, 7.139, 8.183], [6.366, 8.6, 3.508], [0.464, 3.712, 10.924], [1.178, 1.853, 8.977], [4.893, 5.325, 10.643], [7.453, 10.826, 9.28], [2.453, 1.65, 0.633], [6.572, 5.771, 5.388]]}}, "structure_relaxed_by_dft": {"cubic_cell_side_angstrom": 10.892, "positions_angstrom": {"In": [[9.222, 3.227, 4.798], [3.856, 4.826, 3.031], [7.958, 0.121, 4.839], [1.468, 9.527, 0.85], [2.572, 9.857, 8.721], [0.103, 0.625, 3.173], [4.597, 2.166, 9.222], [7.216, 7.874, 10.454], [1.154, 5.759, 5.529], [9.911, 6.276, 10.74], [7.799, 3.239, 10.067], [10.127, 0.046, 7.039], [7.092, 2.625, 7.12], [4.904, 10.679, 6.557], [3.967, 0.368, 2.982], [4.211, 7.592, 1.709], [9.475, 5.604, 7.666], [7.076, 8.343, 7.12], [7.512, 5.602, 2.113], [10.096, 0.741, 10.75], [2.041, 6.616, 10.792], [9.123, 7.504, 4.932], [5.92, 2.758, 4.127], [4.023, 7.807, 5.322]], "O": [[8.601, 7.379, 1.086], [5.937, 4.175, 2.503], [10.393, 2.496, 9.692], [9.067, 4.425, 3.109], [0.512, 8.049, 10.454], [0.956, 1.338, 7.14], [7.963, 6.583, 6.442], [7.229, 3.87, 5.337], [8.317, 1.66, 0.687], [2.101, 7.795, 1.799], [0.939, 2.182, 4.454], [3.388, 5.961, 9.31], [7.36, 6.882, 3.813], [5.655, 3.617, 10.508], [2.049, 7.555, 4.982], [2.43, 3.048, 9.857], [0.282, 2.353, 1.566], [9.041, 1.493, 3.531], [8.943, 7.315, 9.105], [3.521, 10.852, 4.961], [5.826, 1.292, 2.589], [6.84, 9.929, 0.039], [0.743, 9.46, 7.701], [3.353, 8.978, 10.532], [10.402, 7.73, 3.367], [1.374, 0.249, 10.247], [4.89, 6.169, 6.377], [4.323, 1.067, 0.148], [1.706, 5.054, 3.614], [4.13, 3.595, 4.669], [3.693, 8.75, 7.282], [10.64, 7.063, 6.394], [8.737, 9.398, 6.002], [5.096, 3.177, 7.516], [0.266, 10.431, 5.047], [8.151, 4.115, 8.221], [0.219, 5.348, 9.127], [3.67, 0.611, 8.083], [4.597, 6.776, 3.578], [8.597, 4.654, 0.449], [4.938, 9.479, 2.23], [9.394, 10.478, 9.067], [6.142, 7.478, 8.783], [6.539, 10.199, 7.728], [6.829, 1.701, 9.019], [2.056, 0.15, 2.209], [10.412, 4.373, 6.049], [10.387, 10.28, 1.485], [6.251, 1.159, 5.504], [7.819, 9.84, 3.053], [5.961, 6.7, 0.773], [5.808, 8.953, 5.358], [3.516, 5.615, 1.102], [0.603, 5.414, 0.947], [3.277, 2.706, 2.155], [8.862, 1.565, 6.296], [2.192, 4.444, 6.8]], "Zn": [[1.494, 3.245, 2.917], [1.878, 0.657, 5.516], [7.283, 0.267, 1.655], [0.851, 6.549, 2.683], [0.854, 8.732, 5.847], [0.926, 3.031, 6.269], [4.128, 4.345, 6.431], [5.144, 2.691, 1.255], [4.887, 10.117, 0.17], [9.297, 8.803, 2.18], [10.344, 8.658, 8.921], [2.029, 4.638, 8.703], [9.233, 2.994, 1.856], [4.402, 7.108, 8.146], [6.344, 8.572, 3.483], [0.424, 3.721, 10.865], [1.253, 1.822, 8.928], [4.891, 5.342, 10.606], [7.438, 10.817, 9.266], [2.431, 1.637, 0.649], [6.55, 5.748, 5.356]]}}, "run_times": ["melt and quench on the learned potential PET-MAD-S 1.6, 6 runs (97 to 104 atoms): 8,099 to 9,887 s each on 4 vCPUs (AMD EPYC).", "r²SCAN response to a field in our DFT code, 4 runs (97 to 104 atoms): 29 to 34 s each on one H100."]}